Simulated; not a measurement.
{"formula": "Si(CN2)2", "space_group": "Pn-3m", "property": "point defect", "of": {"defect": "interstitial H"}, "method": {"name": "HSE06 supercell at one k-point, with the atoms relaxed from where r²SCAN left them after a search in PBEsol, and corrected for its size, with r²SCAN's changes of energy in a larger supercell of 126 atoms", "program": "VASP 6.6.1, with our DFT code for the band gap and the permittivities, and pydefect 0.10.1 for the correction", "known_error": "This sort of defect wasn't checked systematically, but donors' levels deeper than 0.1 eV were 0.3 eV from measured ones on average, and anion vacancies' 0.5 eV; those tests had no larger supercell and no relaxation in the hybrid."}, "notes": ["Charges from +1 to −1 were calculated, in a supercell of 56 atoms whose images lie 11.5 Å apart. There, at one mean-value k-point, away from Γ, VASP relaxed twelve defect structures with PBEsol, and then, with r²SCAN, the best at each charge that the defect held. A relaxation stops, often at its first step in the second functional, once it is predicted to gain under 4 meV more in the first or 8 meV in the second, and that gain is counted. One that runs out of steps may have up to 50 meV left. The size correction (after Kumagai and Oba) uses a static permittivity of 4.5.", "Only its likeliest places were calculated, so a lower one may have been missed. Only the nearest neighbours are listed, so longer bonds may be left out.", "The remaining notes are on the crystal's structure and ground state.", "The gap in r²SCAN is typically 20 to 30% too narrow, by our tests."], "caution": "Some of these results are doubtful; see the notes after them.", "structure": {"origin_choice": 2, "cell": {"a": 6.641}, "sites": [["Si", "2a", 0.25, 0.25, 0.25], ["C", "4b", 0, 0, 0], ["N", "8e", 0.1043, 0.1043, 0.1043]], "relaxed_in": "r²SCAN", "starting_structure": "a calculated one from the Materials Project"}, "values": {"host_band_gap_eV": 5.58, "stable_charges": [1, -1], "further_charges_may_be_stable": true, "transition_levels": [{"charges": "+1/-1", "above_valence_band_eV": 2.62, "below_conduction_band_eV": 2.96}]}, "ground_state": {"method": "r²SCAN", "program": "our DFT code", "energy_above_hull_meV_per_atom": 222, "magnetic_order": "none"}, "notes_on_the_results": {"notes": ["The perfect crystal gains by a distortion that a defect or a carrier set off in another calculation, so it is probably unstable at 0 K, and these numbers are for the undistorted form.", "VASP then relaxed the perfect cell and three of the defect's structures in HSE06, on the same lattice. The perfect cell's atoms hardly moved. The valence-band top is the perfect cell's highest level, moved by r²SCAN's step from its k-point to the true top. The gap of 5.58 eV is HSE06's by our DFT code on r²SCAN's structure, plus the 0.01 eV by which relaxing widened it at the cell's k-point.", "With r²SCAN, VASP also relaxed the states that are stable or nearly so in a larger supercell, of 126 atoms whose images lie 14.9 Å apart, and corrected them likewise. That changed their energies by −0.02 eV at +1, −0.04 eV at 0 and −0.01 eV at −1. HSE06 wasn't run in that cell, and its energies at those charges are given the same changes.", "As the Fermi level rises through the gap, the defect's charge goes from +1 to −1. (+1/−1) lies 2.62 eV above the valence-band top and 2.96 eV below the conduction-band bottom. It takes more than one electron at once, but there the charge 0 lies 0.00 eV higher, so near that a negative U isn't shown.", "Counting from the valence-band top, the study from r²SCAN's energies, in HSE06's gap of 5.57 eV on r²SCAN's structure, has (+1/0) at 2.53 eV; (0/−1) at 2.63 eV.", "At a charge of +1, it has 1 N at 1.02 Å, and one N atom has moved 0.8 Å towards it. At a charge of −1, it has 1 C at 1.11 Å.", "The defect's own relaxation in HSE06 gained 0.06 eV at +1, 0.05 eV at 0 and 0.06 eV at −1.", "From H₂ gas at 1000 K and 1 bar, whatever else that would form, H⁺ costs −0.68 eV with the Fermi level at the valence-band top.", "The following capture's numbers are only for information, and aren't settled, since one of its two states isn't counted as stable. At a charge of +1 the defect can capture an electron from the conduction-band bottom, which frees 2.96 eV. The atoms then move, by 2.6 amu^½ Å in mass-weighted distance, and give 2.02 eV to phonons, so the emission peaks at 0.94 eV. Of that relaxation, 0.28 eV is the correction for the cell's size, mostly for the ions' polarisation beyond it. The motion and its forces are only those within the cell. By the forces that set off that motion, the phonons' mean energy is 102 meV, and so the Huang–Rhys factor is 20. That makes the band 1.07 eV wide at half its height in the cold, and 1.09 eV at 300 K. The two states' parabolas cross 0.11 eV up, which is the classical barrier to capture without light. Any error in HSE06's gap passes into these energies. This capture is at the level (+1/0), 2.62 eV above the valence-band top and 2.96 eV below the conduction-band bottom. That isn't among the levels above, since the state at a charge of 0 misses being stable by 0.00 eV where it comes nearest. In that state, with one unpaired electron and 86% of the atoms' spin on one C and one N, it has 1 N at 1.02 Å.", "At a charge of +1 at least one starting structure didn't settle, or rearranged the whole cell, and is left out.", "HSE06 often makes so wide a gap too narrow, by a few tenths of an eV or, in the widest, by over 2 eV, so levels may lie further from one edge or both than is given, and one just inside the true gap may be missed."]}, "run_times": {"this_property": ["Our DFT code, r²SCAN single point (14 atoms, 32 k-points): 8 s on 4 vCPUs (Intel Xeon Platinum 8375C).", "Our DFT code, HSE06 single point with band energies (14 atoms, 3×3×3 k-mesh, bands at 5 k-points): 19 s on 16 vCPUs (AMD EPYC).", "Our DFT code, r²SCAN single point with band energies (14 atoms, 54 k-points, bands at 4 k-points): 4 s on 4 vCPUs (Intel Xeon 6975P-C).", "Our DFT code, r²SCAN DFPT Γ-point phonons, permittivity and Born charges with their ground state (14 atoms, 32 k-points, further k-points of its own for the field's response): 32 s on 4 vCPUs (Intel Xeon 6975P-C).", "pydefect, finite-size charge corrections, 18 runs: 2 to 6 s each on 4 vCPUs, summing to 48 s.", "Its runs, timed or not, include those on the perfect crystal, and the semilocal search for the defect's structures."]}}